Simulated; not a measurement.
{"formula": "AgNb2Se4S2", "space_group": "C2/m", "property": "one free layer's structure and bands, and the energy to peel it off the crystal", "method": {"name": "r²SCAN+rVV10", "program": "dft", "known_error": "In our tests its exfoliation energies lay within the wide scatter of measurements for three crystals and 35% under the one measurement for a fourth, and of gapless layers only graphene has been compared, whose work function it put 0.3 eV too low."}, "notes": ["The layer's values leave out spin–orbit coupling.", "The shortest contact between the crystal's layers is S–S.", "The layer was relaxed with about 14 Å of vacuum between its images, keeping its symmetry, and wasn't tested for distortions or unstable vibrations. Its cell is converged to about 0.3% by its stress, with any steps made between relaxations in fixed cells.", "The space group and the ground state are the bulk crystal's, as are the sizes of the errors in the later notes, though their warnings about the method hold for the layer too."], "structure": {"free_layer": {"layer_group_in_its_standard_setting": "c2/m11", "cell": {"a": 3.331, "b": 9.795, "gamma": 99.79}, "columns": ["element", "x", "y", "height_Å"], "atoms": [["Ag", 0.0, 0.0, 0.0], ["Nb", 0.3508, 0.7017, -0.447], ["Nb", 0.6492, 0.2983, 0.447], ["Se", 0.1111, 0.2222, -1.444], ["Se", 0.7563, 0.5127, -1.378], ["Se", 0.2437, 0.4873, 1.378], ["Se", 0.8889, 0.7778, 1.444], ["S", 0.9131, 0.8261, -1.813], ["S", 0.0869, 0.1739, 1.813]], "relaxed_in": "r²SCAN+rVV10"}, "bulk_crystal": {"cell": {"a": 12.414, "b": 3.327, "c": 10.304, "beta": 113.37}, "sites": [["Ag", "2a", 0, 0, 0], ["Nb", "4i", 0.3195, 0, 0.712], ["Se", "4i", 0.0084, 0, 0.2553], ["Se", "4i", 0.3405, 0, 0.4552], ["S", "4i", 0.2157, 0, 0.1319]], "relaxed_in": "r²SCAN+rVV10", "starting_structure": "a calculated one from the Open Quantum Materials Database"}}, "values": {"exfoliation_energy_meV_per_Å2": 22.7, "exfoliation_energy_meV_per_atom": 82, "layer_band_gap_eV": 0.0, "layer_states_at_fermi_level_per_eV_per_atom": 0.51, "layer_work_function_eV": 5.52, "layer_magnetic_order": "none", "layer_thickness_between_outermost_nuclei_Å": 3.63, "layer_strain_when_freed_percent": {"least": -0.4, "greatest": 0.1}, "layer_spacing_in_the_crystal_Å": 6.06, "shortest_contact_between_layers_Å": 3.57}, "ground_state": {"method": "r²SCAN+rVV10", "program": "dft", "energy_above_hull_meV_per_atom": 76, "magnetic_order": "none"}, "run_times": {"this_property": ["r²SCAN+rVV10 single point, 14 runs (9 atoms): from 11 s (102 k-points, cell with vacuum) to 40 s (1,122 k-points) on 16 vCPUs (AMD EPYC), summing to 6.8 min.", "r²SCAN+rVV10 relaxation in a fixed cell, 4 runs (9 atoms, 102 k-points, cell with vacuum): from 20 s to 35 s (both of those: 5 steps) on 16 vCPUs (AMD EPYC), summing to 1.7 min.", "r²SCAN+rVV10 single point with band energies (9 atoms, 102 k-points, bands at 114 k-points, cell with vacuum): 19 s on 16 vCPUs (AMD EPYC).", "Together these used 2.3 vCPU-hours."]}}